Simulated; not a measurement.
{"formula": "Na2CdGe2Se6", "space_group": "Cc", "property": "relaxed structure and ground state", "method": {"name": "revPBE+D3", "program": "dft", "in_general": "The crystal is relaxed with density functional theory in a plane-wave PAW code, using revPBE+D3, with spin. That is revPBE, a GGA functional, with the D3(BJ) correction for dispersion forces. DFT starts from a learned potential's guess (PET-MAD or PET-OMat) where that lies near the starting structure, and from the starting structure too where the guess goes far. A few collinear magnetic orders are tried wherever a moment survives, and the relaxation keeps the starting symmetry unless such an order lowers it. All this is at 0 K, for perfectly ordered crystals, without zero-point energy, spin–orbit coupling or a Hubbard U."}, "structure": {"cell": {"a": 7.434, "b": 13.144, "c": 11.944, "beta": 98.42}, "sites": [["Na", "4a", 0, 0.0008, 0], ["Na", "4a", 0.1066, 0.3022, 0.6328], ["Cd", "4a", 0.1698, 0.2533, 0.2979], ["Ge", "4a", 0.056, 0.3596, 0.0142], ["Ge", "4a", 0.357, 0.0235, 0.7663], ["Se", "4a", 0.0817, 0.0605, 0.2736], ["Se", "4a", 0.1366, 0.4351, 0.8443], ["Se", "4a", 0.3263, 0.3493, 0.1417], ["Se", "4a", 0.3359, 0.1898, 0.8277], ["Se", "4a", 0.3843, 0.2903, 0.4903], ["Se", "4a", 0.3883, 0.0036, 0.0698]], "relaxed_in": "revPBE+D3", "starting_structure": "a measured one from the Crystallography Open Database", "before_relaxation": {"space_group": "Cc", "cell": {"a": 7.589, "b": 13.182, "c": 12.069, "beta": 98.83}, "sites": [["Na", "4a", 0, 0.0066, 0], ["Na", "4a", 0.1046, 0.2986, 0.6273], ["Cd", "4a", 0.1699, 0.2499, 0.2908], ["Ge", "4a", 0.0473, 0.3611, 0.0121], ["Ge", "4a", 0.3636, 0.0231, 0.764], ["Se", "4a", 0.0953, 0.0565, 0.2735], ["Se", "4a", 0.1267, 0.4323, 0.845], ["Se", "4a", 0.3107, 0.345, 0.1345], ["Se", "4a", 0.35, 0.1882, 0.82], ["Se", "4a", 0.3757, 0.2842, 0.4832], ["Se", "4a", 0.3901, 0.0022, 0.0713]]}}, "values": {"volume_Å3_per_atom": 26.24, "density_g_per_cm3": 4.47, "formation_energy_eV_per_atom": -0.579, "band_gap_eV": 1.47, "least_direct_gap_eV": 1.47, "magnetic_order": "none"}, "measured": ["Measured at an unlisted temperature: a = 7.589 Å, b = 13.182 Å, c = 12.069 Å and β = 98.83° (Li et al., Dalton Transactions, 2017; COD 7041836). The relaxed volume is 3.2% smaller. In the measured cell, the relaxed fractional coordinates put every atom within 0.14 Å of its measured place."], "notes_on_the_results": {"notes": ["Relaxed Na₂CdGe₂Se₆: space group Cc, 22 atoms in the primitive cell, 26.24 Å³ per atom, 4.47 g/cm³", "Neighbours: Na1 has 6 Se at 2.87 to 3.33 Å. Na2 has 5 Se at 2.87 to 3.06 Å. Cd has 4 Se at 2.62 to 2.67 Å [CdSe₄ tetrahedron, angles 94 to 121°]. Ge1 and Ge2 have 4 Se at 2.32 to 2.44 Å [GeSe₄ tetrahedron, angles 96 to 118°]. Se1 has 1 Ge at 2.34 Å, 1 Cd at 2.62 Å (Ge–Se–Cd 105°) and 2 Na at 2.97 and 3.33 Å. Se2 and Se6 have 2 Ge at 2.41 to 2.44 Å (102 to 106° apart) and 2 Na at 2.88 to 3.17 Å. Se3 and Se5 have 1 Ge at 2.34 Å, 1 Cd at 2.64 to 2.66 Å and 2 Na at 2.87 to 3.02 Å. Se4 has 1 Ge at 2.32 Å, 1 Cd at 2.67 Å (Ge–Se–Cd 97°) and 1 Na at 3.06 Å. The shortest Cd–Ge distance is 3.65 Å, Ge–Ge 3.78 Å and Na–Ge 3.81 Å.", "Formation energy: −0.579 eV per atom, from bcc Na (space group Im-3m), hcp Cd (space group P6_3/mmc), Ge (space group Fd-3m) and trigonal Se (space group P3_121).", "Magnetism: no moments survive from a start with parallel spins.", "Band gap (revPBE+D3): 1.47 eV, direct, at Γ."]}, "run_times": {"this_calculation": ["The learned potential PET-MAD, first guess at the structure, which DFT may not use (22 atoms): 14 s on 4 vCPUs (AMD EPYC).", "revPBE+D3 single point (22 atoms, 18 k-points, spin-polarised): 43 s on 4 vCPUs (AMD EPYC).", "revPBE+D3 single point (22 atoms, 75 k-points): 49 s on 16 vCPUs (Intel Xeon).", "revPBE+D3 relaxation (22 atoms, 18 k-points, 7 steps): 73 s on 16 vCPUs (AMD EPYC).", "revPBE+D3 single point with band energies (22 atoms, 18 k-points, bands at 45 k-points): 23 s on 16 vCPUs (AMD EPYC).", "revPBE+D3 single point with band energies, 3 runs (22 atoms, 18 k-points): from 25 s (bands at 7 k-points) to 39 s (bands at 15 k-points) on 4 vCPUs (AMD EPYC), summing to 98 s.", "s-dftd3, D3 dispersion energies at several volumes (22 atoms): 1 s on 4 vCPUs (AMD EPYC).", "Together these used 49 vCPU-minutes."]}}